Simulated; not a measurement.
{"formula": "Li2SrSnS4", "space_group": "I-42m", "property": "spin–orbit splittings at the band edges", "method": {"name": "r²SCAN with spin–orbit coupling", "program": "dft", "known_error": "In our tests on 11 semiconductors with no atom heavier than tellurium, r²SCAN's split-off energies were typically 5% under the measured ones (in Carrier and Wei, arXiv:cond-mat/0403409), while its gaps are usually too narrow, and its spin splittings have had only one test against measurement (Sakano et al., arXiv:1205.3005)."}, "notes": ["The bands, and so the gap, were made self-consistent with spin–orbit coupling, with no atom moved.", "Coordinates of k are in the reciprocal axes of the conventional cell.", "The remaining notes are on the crystal's structure and ground state.", "The gap in r²SCAN is typically 20 to 30% too narrow, by our tests."], "values": {"r²SCAN_gap_without_the_coupling_eV": 2.98, "r²SCAN_gap_with_the_coupling_eV": 2.99, "valence_top_at": "zone-boundary point k = (0, 0, 1)", "conduction_bottom_at": "zone-boundary point k = (0, 0, 1)", "valence_spin_splitting_meV": 0, "valence_spin_splitting_coefficient_α_eV_Å": "under 0.05", "conduction_spin_splitting_meV": 0, "conduction_spin_splitting_coefficient_α_eV_Å": "under 0.05"}, "measured": ["Measured: band gap 3.1 eV (tetragonal).", "Measured: optical gap 3.1 eV (at an unstated temperature, from the absorption edge)."], "structure": {"cell": {"a": 6.693, "c": 8.011}, "sites": [["Li", "4d", 0, 0.5, 0.25], ["Sr", "2a", 0, 0, 0], ["Sn", "2b", 0, 0, 0.5], ["S", "8i", 0.2074, 0.2074, 0.3289]], "relaxed_in": "r²SCAN", "starting_structure": "a measured one from the Crystallography Open Database"}, "ground_state": {"method": "r²SCAN", "program": "dft", "energy_above_hull_meV_per_atom": 0, "magnetic_order": "none"}, "notes_on_the_results": {"notes": ["Without the coupling, neither edge is a threefold level that lies clear of the other bands, so no split-off energy is given.", "Spins at the valence edge: the band's two branches lie within 1 meV of each other. Near the zone-boundary point k = (0, 0, 1) they have no splitting that is linear in k, or one with a coefficient under 0.05 eV Å.", "Spins at the conduction edge: the band's two branches lie within 1 meV of each other. Near the zone-boundary point k = (0, 0, 1) they have no splitting that is linear in k, or one with a coefficient under 0.05 eV Å."]}, "run_times": {"this_property": ["r²SCAN+SOC single point with band energies (8 atoms, 75 k-points, with a search for the band edges over many further k-points): 14 s on 16 vCPUs (AMD EPYC)."]}}